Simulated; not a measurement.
{"formula": "KTl3Sb2Se6", "space_group": "C2/m", "property": "orbital make-up of the electronic states", "method": {"name": "r²SCAN+rVV10, with Löwdin's projections of the states", "program": "our DFT code", "known_error": "In our tests on 61 crystals, our DFT code and VASP agreed within 0.05 eV on a centre and 1 point on a share nine times in ten, but another choice of orbitals often changes a share by 10 to 60% of itself, and typically moves a centre by 0.1 eV, or by 0.3 for an early metal's d and 0.7 for a metal's p."}, "notes": ["Our DFT code projects the states on free atoms' orbitals, made orthogonal by Löwdin's method, and our own script averages over energy, so counts and shares are approximate.", "A shell's centre is the mean energy of the middle 80% of its filled states, over all its element's atoms, and its marks are the means around their 10% and 90% points. Its count includes its share of the bonds, so a formally empty shell has one too.", "Energies are from the valence-band top, and states are counted down to −17 eV. A shell may have gaps between its marks, so its centre is a mean and needn't be a level. Weight in a distant band can pull a mark far out, and the centre too.", "The shares of the highest filled and the lowest empty state are means over any states that are degenerate with them. Those within 0.3 eV can differ, since a flatter band nearby can outweigh that state.", "The rest of the states lies in shells that aren't named, such as most elements' outer s, or in no orbital, as between the atoms. Most metals' empty p shells aren't projected on, so their neighbours' counts and shares take in part of that weight.", "These states are calculated without spin–orbit coupling, which would split Sb 5p, Se 4p and Tl 6p."], "caution": "The crystal's structure or ground state is in some doubt; see the notes after the results.", "structure": {"cell": {"a": 18.312, "b": 4.188, "c": 8.97, "beta": 98.57}, "sites": [["K", "2a", 0, 0, 0], ["Tl", "2c", 0, 0, 0.5], ["Tl", "4i", 0.3427, 0, 0.1563], ["Sb", "4i", 0.3315, 0, 0.6555], ["Se", "4i", 0.1516, 0, 0.5763], ["Se", "4i", 0.177, 0, 0.1393], ["Se", "4i", 0.4763, 0, 0.718]], "relaxed_in": "r²SCAN+rVV10", "starting_structure": "a calculated one from the Alexandria database"}, "values": {"filled_shells": {"K 3p": {"electrons_per_atom": 6.0, "centre_eV": -14.12, "lower_mark_eV": -14.3, "upper_mark_eV": -13.6}, "Tl 6s": {"electrons_per_atom": 1.7, "centre_eV": -5.38, "lower_mark_eV": -7.4, "upper_mark_eV": -1.3}, "Tl 6p": {"electrons_per_atom": 1.2, "centre_eV": null, "lower_mark_eV": null, "upper_mark_eV": -1.4}, "Sb 5s": {"electrons_per_atom": 1.9, "centre_eV": -8.66, "lower_mark_eV": -12.8, "upper_mark_eV": -1.7}, "Sb 5p": {"electrons_per_atom": 2.5, "centre_eV": null, "lower_mark_eV": null, "upper_mark_eV": -2.0}, "Se 4p": {"electrons_per_atom": 4.5, "centre_eV": -2.66, "lower_mark_eV": -5.9, "upper_mark_eV": -1.0}}, "shares_within_0.3_eV_of_the_valence_band_top_percent": {"Se 4p": 62, "Tl 6s": 13, "Sb 5s": 10, "Sb 5p": 7, "Tl 6p": 4, "the rest": 4}, "shares_within_0.3_eV_of_the_conduction_band_bottom_percent": {"Se 4p": 54, "Tl 6s": 28, "Sb 5p": 4, "Tl 6p": 4, "Sb 5s": 4, "the rest": 6}, "shares_of_the_highest_filled_state_percent": {"Se 4p": 61, "Tl 6s": 17, "Sb 5s": 10, "Sb 5p": 6, "Tl 6p": 2, "the rest": 4}, "shares_of_the_lowest_empty_state_percent": {"Se 4p": 51, "Tl 6s": 27, "Sb 5s": 5, "Sb 5p": 5, "Tl 6p": 4, "the rest": 8}}, "ground_state": {"method": "r²SCAN+rVV10", "program": "our DFT code", "energy_above_hull_meV_per_atom": 24, "magnetic_order": "none"}, "notes_on_the_results": {"notes": ["Part of Tl 6p lies far down, among the s bands, which pull its lower mark down to −13.5 eV, and can pull its centre too, which comes out at −5.05 eV, so neither is given as a value.", "Part of Sb 5p lies far down, among the s bands, which pull its lower mark down to −10.7 eV, and can pull its centre too, which comes out at −4.21 eV, so neither is given as a value.", "The highest energy at which K 3p holds most of the states is −13.99 eV, with no empty range between that and the next filled states.", "The remaining notes are on the crystal's structure and ground state.", "In r²SCAN+rVV10, a gap as narrow as this crystal's is often half the real one, or less."]}, "run_times": {"this_property": ["Our DFT code, r²SCAN+rVV10 single point with density of states (12 atoms, 196 k-points, 1,372-point k-mesh for the density of states): 2.2 min on 16 vCPUs (Intel Xeon)."]}}